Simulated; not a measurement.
{"formula": "Cu3GeO2(PO4)2", "space_group": "P2_1/m", "property": "electronic permittivity and Born charges", "method": {"name": "HSE06 perturbation theory, with the ions held, on the structure from r²SCAN, in its magnetic order", "program": "dft", "known_error": "In our tests of HSE06 on 15 magnetic insulators, beside four in which it gave no value or didn't finish, the electronic permittivity was typically 6% from the measured one, and no crystal's mean error was much over 10%, except in two compounds of Eu, whose values were 20 and 51% too high."}, "notes": ["The indices and the reflectance, at normal incidence, hold well below the gap and above the vibrations, and the polarisability is by Clausius and Mossotti's relation. A single permittivity is a mean over directions, and the single index and the reflectance follow from the mean electronic permittivity. The principal indices are listed lowest first, and the birefringence is their spread.", "Tensors have x along a and y in the plane of a and b, and a Born tensor is that of the atom at its site's listed position, with a row for each direction of the field. An element's sites are numbered in the structure's order.", "The structure's stability wasn't tested in HSE06.", "The remaining notes are on the crystal's structure and ground state.", "r²SCAN can choose the wrong magnetic order, or give one to a crystal that really has none."], "caution": "The crystal's structure or ground state is in some doubt; see the notes after the results.", "values": {"electronic_permittivity": 3.22, "refractive_index": 1.8, "principal_refractive_indices": [1.743, 1.82, 1.822], "birefringence": 0.079, "reflectance_below_the_gap": 0.081, "electronic_polarisability_Å3_per_formula_unit": 18.3, "electronic_permittivity_tensor": [[3.09, 0, 0.11], [0, 3.31, 0], [0.11, 0, 3.27]], "born_charges_e": [{"site": "Cu1", "mean": 2.0, "tensor": [[2.13, 0.35, -0.06], [0.65, 1.74, -0.02], [-0.13, -0.09, 2.15]]}, {"site": "Cu2", "mean": 2.27, "tensor": [[1.9, -0.23, 0.27], [-0.07, 2.56, 0.05], [0.21, 0.09, 2.34]]}, {"site": "Ge", "mean": 3.49, "tensor": [[3.43, 0, -0.22], [0, 3.67, 0], [-0.21, 0, 3.36]]}, {"site": "P1", "mean": 3.72, "tensor": [[3.85, 0, 0.47], [0, 3.72, 0], [0.19, 0, 3.59]]}, {"site": "P2", "mean": 4.06, "tensor": [[4.09, 0, -0.43], [0, 3.81, 0], [0.57, 0, 4.28]]}, {"site": "O1", "mean": -1.88, "tensor": [[-1.9, 0, -0.81], [0, -1.63, 0], [-1.06, 0, -2.12]]}, {"site": "O2", "mean": -1.99, "tensor": [[-2.07, 0, 1.39], [0, -1.06, 0], [1.21, 0, -2.85]]}, {"site": "O3", "mean": -1.8, "tensor": [[-1.63, 0, -0.05], [0, -1.31, 0], [0.14, 0, -2.45]]}, {"site": "O4", "mean": -1.86, "tensor": [[-2.11, 0, -1.03], [0, -1.6, 0], [-0.86, 0, -1.86]]}, {"site": "O5", "mean": -1.68, "tensor": [[-1.37, -0.45, 0.14], [-0.55, -2.0, -0.04], [0.12, -0.08, -1.66]]}, {"site": "O6", "mean": -1.78, "tensor": [[-1.63, -0.78, 0.08], [-0.71, -2.26, -0.2], [-0.13, -0.28, -1.45]]}, {"site": "O7", "mean": -1.68, "tensor": [[-1.79, -0.73, -0.12], [-0.78, -1.97, -0.13], [-0.11, -0.17, -1.29]]}]}, "structure": {"cell": {"a": 4.665, "b": 8.295, "c": 9.607, "beta": 104.33}, "sites": [["Cu", "2a", 0, 0, 0], ["Cu", "4f", 0.0562, 0.0656, 0.3326], ["Ge", "2e", 0.313, 0.25, 0.8235], ["P", "2e", 0.5032, 0.25, 0.1323], ["P", "2e", 0.5927, 0.25, 0.5464], ["O", "2e", 0.2967, 0.25, 0.43], ["O", "2e", 0.52, 0.25, 0.6966], ["O", "2e", 0.605, 0.25, 0.9859], ["O", "2e", 0.7947, 0.25, 0.2501], ["O", "4f", 0.1129, 0.0749, 0.8271], ["O", "4f", 0.232, 0.5984, 0.4657], ["O", "4f", 0.325, 0.0978, 0.1387]], "relaxed_in": "r²SCAN", "starting_structure": "a calculated one from the Materials Project"}, "ground_state": {"method": "r²SCAN", "program": "dft", "energy_above_hull_meV_per_atom": 17, "magnetic_order": "antiferromagnetic"}, "notes_on_the_results": {"notes": ["The remaining notes are on the crystal's structure and ground state.", "Without a U, the gap in r²SCAN of a compound with moments on an open d shell can be several times too narrow."]}, "run_times": {"this_property": ["HSE06 single point (64 atoms, 8 k-points, spin-polarised): 2.1 min on 16 vCPUs (AMD EPYC).", "HSE06 DFPT permittivity and Born charges with their ground state (64 atoms, 8 k-points, spin-polarised): 1.7 h on 32 vCPUs (AMD EPYC).", "Together these used 56 vCPU-hours."]}}